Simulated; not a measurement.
{"formula": "CaNi2P2", "space_group": "I4/mmm", "property": "electron–phonon coupling and superconductivity", "method": {"name": "Harmonic phonons and their coupling to the electrons by linear response in r²SCAN, without spin–orbit coupling, and then the isotropic Eliashberg equations, with an assumed μ* of 0.13, the conventional value (arXiv:cond-mat/9604124), which we take at the phonons' root mean square energy", "program": "dft", "known_error": "In our tests on 39 superconductors it gave 0.3 to 5.5 times the measured transition temperature, and typically 1.3 times, on 20 its λ was typically 1.5 times the value inferred from experiment, and a few metals that hardly superconduct, or don't, got transitions of up to 12 K."}, "notes": ["The mesh of phonons stands for a supercell 11 Å wide. The electrons' smearing of 0.4 eV, with which the phonons were calculated, can hide a weak charge-density wave. For the sums over the Fermi surface, the phonons and their coupling were interpolated onto a much denser mesh.", "A transition temperature of zero means that none was found down to 0.1 K."], "structure": {"cell": {"a": 3.891, "c": 9.31}, "sites": [["Ca", "2a", 0, 0, 0], ["Ni", "4d", 0, 0.5, 0.25], ["P", "4e", 0, 0, 0.3751]], "relaxed_in": "r²SCAN", "starting_structure": "a calculated one from the Materials Project"}, "values": {"electron_phonon_coupling_lambda": 0.28, "lambda_by_the_element_that_moves": {"Ca": 0.03, "Ni": 0.16, "P": 0.1}, "three_lowest_branches_share_of_lambda_percent": 40, "most_strongly_coupled_share_of_the_zone_that_gives_half_of_lambda_percent": 42, "superconducting_temperature_K": 0.0, "superconducting_temperature_at_other_mu_star_K": {"0.10": 0, "0.16": 0}, "superconducting_temperature_anisotropic_K": 0.0, "sommerfeld_coefficient_with_phonon_enhancement_mJ_per_K2_per_mol_of_formula_units": 6.1, "states_of_both_spins_at_fermi_level_per_eV_per_atom": 0.4, "plasma_energy_eV": 4.7, "root_mean_square_fermi_speed_1e6_m_per_s": 0.54, "coupling_weighted_logarithmic_mean_phonon_energy_meV": 22, "coupling_weighted_root_mean_square_phonon_energy_meV": 27, "lambda_times_mean_square_phonon_energy_meV2": 200, "phonon_energy_below_which_half_of_lambda_lies_meV": 19, "highest_phonon_energy_meV": 46}, "ground_state": {"method": "r²SCAN", "program": "dft", "energy_above_hull_meV_per_atom": 0, "magnetic_order": "none"}, "notes_on_the_results": {"notes": ["With an eighth of the points on the mesh for the Fermi surface, λ comes out within 1%. The full mesh's density of states is within 3% of the converged one. The phonons' own mesh wasn't refined. At q = (0.5, 0, 0.5) in the reciprocal axes of the cell that is given, where a distortion would double the primitive cell, the phonons are merely interpolated, so an instability there could be missed."]}, "run_times": {"this_property": ["r²SCAN single point, 2 runs (5 atoms): 5 s (128 k-points) and 10 s (1,600 k-points) on 4 vCPUs (AMD EPYC).", "r²SCAN relaxation (5 atoms, 512 k-points, 2 steps): 7 s on 4 vCPUs (AMD EPYC).", "r²SCAN DFPT electron–phonon coupling with its ground state, Boltzmann resistivity and Eliashberg equations (5 atoms, 432 k-points, 16-point q-mesh, 8,192-point fine k- and q-mesh): 31 min on 16 vCPUs (AMD EPYC).", "Together these used 8.3 vCPU-hours."]}}